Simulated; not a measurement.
{"formula": "VCo3", "space_group": "Pm-3m", "property": "shifts of the vibrations at Γ with pressure", "method": {"name": "harmonic modes at Γ, from force constants by displacements in r²SCAN, in cells with 2% less and more volume, with the shape and atoms relaxed, in the same magnetic order", "program": "The DFT code, with our own scripts for the modes and their slopes", "known_error": "In our only test on a metal, Sb, the slope was nearly twice the measured one, while in 14 insulators without moments, half of 62 measured slopes, all under 10 cm⁻¹ per GPa, were met within 0.4."}, "notes": ["A Grüneisen parameter is −d ln ν/d ln V, and a slope is that times the frequency over the bulk modulus, both at zero pressure and 0 K.", "In our tests on 20 non-magnetic metals in r²SCAN, 1.5 times the k-points along each axis changed the highest line's Grüneisen parameter by 3% or less in 18, and by 10 and 14% in the other two.", "In our tests, two codes' Grüneisen parameters differed by up to 0.15 for lines above 170 cm⁻¹, and mostly by up to 0.4 for those from 90 to 150, and none under 90 was compared.", "The k-points can move a metal's low modes far: in our tests a denser mesh raised one by half in one metal, and made a large imaginary one real in another.", "The remaining notes are on the crystal's structure and ground state.", "r²SCAN puts the magnetic metals Cr, Fe and Co too low in energy beside many of their compounds, so one that has been made can seem unstable, most of all where that element is among its competing phases.", "r²SCAN can give a metal moments that are too large, or that the real one lacks, and can choose the wrong order."], "caution": "Some of these results are doubtful; see the notes after them.", "structure": {"cell": {"a": 3.512}, "sites": [["V", "1a", 0, 0, 0], ["Co", "3c", 0, 0.5, 0.5]], "relaxed_in": "r²SCAN", "starting_structure": "a calculated one from the Open Quantum Materials Database"}, "values": {"highest_mode_slope_cm-1_per_GPa": 3.3, "highest_mode_gruneisen_parameter": 2.88, "least_gruneisen_parameter_of_modes_from_50_cm-1": 2.01, "modes": [{"frequency_cm-1": 199, "symmetry": "T1u", "allowed_in": "infrared", "gruneisen_parameter": 2.38, "slope_cm-1_per_GPa": 2.1, "kinetic_energy_and_motion": "V 73%, Co 27%"}, {"frequency_cm-1": 203, "symmetry": "T2u", "allowed_in": "neither Raman nor infrared", "gruneisen_parameter": 2.01, "slope_cm-1_per_GPa": 1.9, "kinetic_energy_and_motion": "Co 100%"}, {"frequency_cm-1": 254, "symmetry": "T1u", "allowed_in": "infrared", "gruneisen_parameter": 2.88, "slope_cm-1_per_GPa": 3.3, "kinetic_energy_and_motion": "Co 95%"}], "bulk_modulus_GPa": 222}, "ground_state": {"method": "r²SCAN", "program": "dft", "energy_above_hull_meV_per_atom": 42, "magnetic_order": "ferrimagnetic"}, "notes_on_the_results": {"notes": ["If it's really a metal, free electrons largely hide the infrared lines.", "A separate calculation of its harmonic spectrum, by frozen waves, found no imaginary mode at its own wavevectors.", "The remaining notes are on the crystal's structure and ground state.", "Another structure of this formula, one from the Materials Project in space group P6_3/mmc, lies 7 meV per atom below the crystal."]}, "run_times": {"this_property": ["r²SCAN relaxation in a fixed cell, 3 runs (4 atoms, 5,324 k-points, spin-polarised, 1 step): 7 to 10 s each on 16 vCPUs (AMD EPYC), summing to 26 s.", "r²SCAN finite-difference Γ-point phonons with their ground state, 3 runs (4 atoms, 4,394 k-points, spin-polarised): 94 s to 1.7 min each on 16 vCPUs (AMD EPYC), summing to 4.9 min.", "Together these used 85 vCPU-minutes."]}}